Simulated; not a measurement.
{"formula": "NaCaBe2(BO3)2F", "space_group": "Cc", "property": "electronic permittivity and Born charges", "method": {"name": "HSE06 perturbation theory, with the ions held, on the structure from r²SCAN", "program": "dft", "known_error": "In our tests of HSE06 on 19 crystals without moments, the electronic permittivity was typically 2% from the measured one, and at worst 35% too low."}, "notes": ["The indices and the reflectance, at normal incidence, hold well below the gap and above the vibrations, and the polarisability is by Clausius and Mossotti's relation. A single permittivity is a mean over directions, and the single index and the reflectance follow from the mean electronic permittivity. The principal indices are listed lowest first, and the birefringence is their spread.", "Tensors have x along a and y in the plane of a and b, and a Born tensor is that of the atom at its site's listed position, with a row for each direction of the field. An element's sites are numbered in the structure's order.", "The structure's stability wasn't tested in HSE06.", "The remaining notes are on the crystal's structure and ground state.", "The gap in r²SCAN is typically 20 to 30% too narrow, by our tests."], "structure": {"cell": {"a": 4.625, "b": 8.007, "c": 14.153, "beta": 89.69}, "sites": [["Na", "4a", 0, 0.005, 0], ["Ca", "4a", 0.0119, 0.01, 0.2511], ["Be", "4a", 0.0072, 0.3189, 0.1135], ["Be", "4a", 0.0354, 0.3399, 0.8892], ["B", "4a", 0.0266, 0.3188, 0.3625], ["B", "4a", 0.4896, 0.1529, 0.1399], ["O", "4a", 0.1464, 0.4749, 0.3672], ["O", "4a", 0.1956, 0.1797, 0.3771], ["O", "4a", 0.2407, 0.2035, 0.8386], ["O", "4a", 0.2811, 0.3303, 0.6271], ["O", "4a", 0.3101, 0.2829, 0.1664], ["O", "4a", 0.3665, -0.0032, 0.1314], ["F", "4a", 0.1085, 0.3078, 0.0018]], "relaxed_in": "r²SCAN", "starting_structure": "a measured one from the Crystallography Open Database"}, "values": {"electronic_permittivity": 2.5, "refractive_index": 1.58, "principal_refractive_indices": [1.527, 1.605, 1.607], "birefringence": 0.079, "reflectance_below_the_gap": 0.051, "electronic_polarisability_Å3_per_formula_unit": 10.4, "electronic_permittivity_tensor": [[2.58, 0, -0.01], [0, 2.58, 0], [-0.01, 0, 2.33]], "born_charges_e": [{"site": "Na", "mean": 1.15, "tensor": [[1.09, 0.01, 0], [0.01, 1.1, 0.01], [0.01, 0.01, 1.27]]}, {"site": "Ca", "mean": 2.32, "tensor": [[2.28, -0.06, -0.03], [0.09, 2.39, -0.03], [-0.03, 0, 2.28]]}, {"site": "Be1", "mean": 1.92, "tensor": [[2.0, 0.12, 0.06], [-0.16, 2.0, -0.04], [-0.1, 0, 1.76]]}, {"site": "Be2", "mean": 1.92, "tensor": [[2.03, -0.15, -0.08], [0.14, 1.97, 0.01], [0.05, -0.07, 1.76]]}, {"site": "B1", "mean": 2.05, "tensor": [[2.62, 0.03, 0.41], [0.1, 2.73, -0.05], [0.35, -0.08, 0.8]]}, {"site": "B2", "mean": 2.03, "tensor": [[2.76, -0.01, -0.32], [0.06, 2.57, 0.35], [-0.28, 0.33, 0.77]]}, {"site": "O1", "mean": -1.72, "tensor": [[-1.53, -0.26, 0.12], [-0.26, -2.51, 0], [0.07, -0.14, -1.11]]}, {"site": "O2", "mean": -1.69, "tensor": [[-2.01, 0.44, -0.2], [0.51, -1.92, -0.01], [-0.25, 0.05, -1.14]]}, {"site": "O3", "mean": -1.7, "tensor": [[-2.34, 0.22, -0.19], [0.21, -1.62, -0.13], [-0.14, -0.17, -1.15]]}, {"site": "O4", "mean": -1.7, "tensor": [[-2.48, 0.3, 0.02], [0.31, -1.52, -0.1], [0.16, -0.11, -1.11]]}, {"site": "O5", "mean": -1.71, "tensor": [[-1.99, 0.4, 0.01], [0.43, -1.96, -0.23], [-0.02, -0.23, -1.18]]}, {"site": "O6", "mean": -1.69, "tensor": [[-1.55, -0.22, 0.14], [-0.17, -2.4, -0.16], [0.15, -0.19, -1.11]]}, {"site": "F", "mean": -1.19, "tensor": [[-0.87, 0.01, 0.05], [0.01, -0.83, 0.08], [0.04, 0.06, -1.86]]}]}, "ground_state": {"method": "r²SCAN", "program": "dft", "energy_above_hull_meV_per_atom": 13, "magnetic_order": "none"}, "run_times": {"this_property": ["HSE06 single point (26 atoms, 12 k-points): 15 s on 16 vCPUs (AMD EPYC).", "HSE06 DFPT permittivity and Born charges with their ground state (26 atoms, 12 k-points, further k-points of its own for the field's response): 70 s on 16 vCPUs (AMD EPYC).", "Together these used 23 vCPU-minutes."]}}